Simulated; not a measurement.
{"formula": "C18H28F6O6Zn", "space_group": "P-1", "property": "orbital make-up of the electronic states", "method": {"name": "r²SCAN+rVV10, with Löwdin's projections of the states", "program": "our DFT code", "known_error": "In our tests on 61 crystals, our DFT code and VASP agreed within 0.05 eV on a centre and 1 point on a share nine times in ten, but another choice of orbitals often changes a share by 10 to 60% of itself, and typically moves a centre by 0.1 eV, or by 0.3 for an early metal's d and 0.7 for a metal's p."}, "notes": ["Our DFT code projects the states on free atoms' orbitals, made orthogonal by Löwdin's method, and our own script averages over energy, so counts and shares are approximate.", "A shell's centre is the mean energy of the middle 80% of its filled states, over all its element's atoms, and its marks are the means around their 10% and 90% points. Its count includes its share of the bonds, so a formally empty shell has one too.", "In our tests against measurement (in arXiv:1505.05245 and arXiv:2007.11150), r²SCAN put the d states of Zn and Cd 1.6 to 3.2 eV too high.", "Energies are from the valence-band top, and states are counted down to −12 eV, or −17 for Zn 3d. A shell may have gaps between its marks, so its centre is a mean and needn't be a level. Weight in a distant band can pull a mark far out, and the centre too.", "The shares of the highest filled and the lowest empty state are means over any states that are degenerate with them. Those within 0.3 eV can differ, since a flatter band nearby can outweigh that state.", "The rest of the states lies in shells that aren't named, such as most elements' outer s, or in no orbital, as between the atoms. Most metals' empty p shells aren't projected on, so their neighbours' counts and shares take in part of that weight.", "The remaining notes are on the crystal's structure and ground state.", "In a crystal of molecules, the gap in r²SCAN+rVV10 was typically 35 to 45% narrower than by G₀W₀ in our tests."], "caution": "Some of these results are doubtful; see the notes after them.", "values": {"filled_shells": {"Zn 3d": {"electrons_per_atom": 10.0, "centre_eV": -4.07, "lower_mark_eV": -5.8, "upper_mark_eV": -2.3}, "H 1s": {"electrons_per_atom": 0.7, "centre_eV": -4.85, "lower_mark_eV": -10.2, "upper_mark_eV": -2.4}, "C 2p": {"electrons_per_atom": 2.7, "centre_eV": -4.75, "lower_mark_eV": -8.9, "upper_mark_eV": -1.7}, "O 2p": {"electrons_per_atom": 4.8, "centre_eV": -3.95, "lower_mark_eV": -7.9, "upper_mark_eV": -0.6}, "F 2p": {"electrons_per_atom": 5.1, "centre_eV": -6.25, "lower_mark_eV": -9.7, "upper_mark_eV": -4.4}}, "shares_within_0.3_eV_of_the_valence_band_top_percent": {"O 2p": 58, "C 2p": 25, "Zn 3d": 11, "H 1s": 2, "F 2p": 1, "the rest": 3}, "shares_within_0.3_eV_of_the_conduction_band_bottom_percent": {"C 2p": 63, "O 2p": 28, "F 2p": 3, "H 1s": 1, "the rest": 5}, "shares_of_the_highest_filled_state_percent": {"O 2p": 60, "C 2p": 21, "Zn 3d": 12, "H 1s": 2, "F 2p": 1, "the rest": 4}, "shares_of_the_lowest_empty_state_percent": {"C 2p": 63, "O 2p": 28, "F 2p": 3, "H 1s": 1, "the rest": 5}}, "structure": {"cell": {"a": 5.338, "b": 8.568, "c": 11.802, "alpha": 78.7, "beta": 82.22, "gamma": 88.67}, "sites": [["Zn", "1a", 0, 0, 0], ["H", "2i", 0.0658, 0.4357, 0.6705], ["H", "2i", 0.0376, 0.3129, 0.5682], ["H", "2i", 0.0885, 0.6438, 0.0428], ["H", "2i", 0.152, 0.9839, 0.6322], ["H", "2i", 0.2757, 0.4606, 0.5385], ["H", "2i", 0.2754, 0.6404, 0.9064], ["H", "2i", 0.3508, 0.9081, 0.3897], ["H", "2i", 0.3649, 0.7245, 0.4874], ["H", "2i", 0.3388, 0.7334, 0.2285], ["H", "2i", 0.4117, 0.4018, 0.7911], ["H", "2i", 0.3688, 0.5617, 0.3375], ["H", "2i", 0.4186, 0.6081, 0.0373], ["H", "2i", 0.4066, 0.1295, 0.5195], ["H", "2i", 0.4836, 0.8674, 0.9449], ["C", "2i", 0.084, 0.1024, 0.2115], ["C", "2i", 0.0939, 0.0015, 0.7199], ["C", "2i", 0.1712, 0.373, 0.6074], ["C", "2i", 0.1829, 0.2345, 0.2647], ["C", "2i", 0.2001, 0.1316, 0.7563], ["C", "2i", 0.2724, 0.6734, 0.9915], ["C", "2i", 0.3593, 0.2554, 0.6658], ["C", "2i", 0.4791, 0.8179, 0.4278], ["C", "2i", 0.4738, 0.6545, 0.2733], ["O", "2i", 0.1607, 0.1554, 0.8588], ["O", "2i", 0.1856, 0.1067, 0.1069], ["O", "2i", 0.3091, 0.8406, 0.9795], ["F", "2i", 0.0698, 0.239, 0.3729], ["F", "2i", 0.15, 0.3779, 0.1979], ["F", "2i", 0.4328, 0.2178, 0.2704]], "relaxed_in": "r²SCAN+rVV10", "starting_structure": "a measured one from the Crystallography Open Database"}, "ground_state": {"method": "r²SCAN+rVV10", "program": "our DFT code", "energy_above_hull_meV_per_atom": 205, "magnetic_order": "none"}, "notes_on_the_results": {"notes": ["What a shell has below the lowest energy that is counted, as in the 2s bands of N, O and F, is left out, so its count can be short. That limit may run through a band here, so the marks and centres of H 1s may depend on it.", "The remaining notes are on the crystal's structure and ground state.", "Its volume ends 6% smaller than in the measured structure from which it began. The calculation leaves out thermal and zero-point expansion."]}, "run_times": {"this_property": ["Our DFT code, r²SCAN+rVV10 single point with density of states (59 atoms, 45 k-points, 385-point k-mesh for the density of states): 2.4 min on 16 vCPUs (Intel Xeon)."]}}